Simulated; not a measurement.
{"formula": "KCuFeCl5", "space_group": "C2/c", "property": "band gap", "method": {"name": "HSE06, without phonons or spin–orbit coupling", "program": "dft", "known_error": "In our tests on 44 magnetic insulators of 3d metals, HSE06 missed the measured gap, mostly an edge of absorption, by 0.7 eV on average, and was usually too wide."}, "notes": ["The least direct gap is taken within one spin.", "HSE06's band edges were sought on its k-mesh, at points where the ground state's bands lie at or near their edges, and where its own levels pointed to a narrower gap. So a place that symmetry doesn't fix is usually taken from those bands, and is only rough.", "HSE06 can hold up moments and open a false gap in a compound that is really a metal, as many with one d electron or a mixed valence are.", "Coordinates of k are in the reciprocal axes of the conventional cell.", "The remaining notes are on the crystal's structure and ground state.", "r²SCAN binds monovalent Cu in halides too weakly against divalent Cu and the metal, by 0.3 to 0.5 eV for each Cu atom in our tests against measurement. So it makes the real CuCl, CuBr and CuI unstable, and halides with less Cu too stable.", "r²SCAN+U+rVV10 can choose the wrong magnetic order, or give one to a crystal that really has none."], "caution": "The crystal's structure or ground state is in some doubt; see the notes after the results.", "structure": {"cell": {"a": 8.625, "b": 11.256, "c": 8.481, "beta": 108.15}, "sites": [["K", "4e", 0, 0.353, 0.25], ["Cu", "4a", 0, 0, 0], ["Fe", "4e", 0, 0.6956, 0.25], ["Cl", "4e", 0, 0.0738, 0.25], ["Cl", "8f", 0.1226, 0.1809, 0.6085], ["Cl", "8f", 0.172, 0.4162, 0.9528]], "relaxed_in": "r²SCAN+U+rVV10 (U = 2.5 eV on Fe)", "starting_structure": "a calculated one from the Alexandria database"}, "values": {"band_gap_eV": 0.88, "gap_type": "indirect", "valence_top_at": "near k = (0.37, 0, 0.09)", "conduction_bottom_at": "zone-boundary point k = (0, 1, 0)", "least_direct_gap_eV": 0.94, "least_direct_gap_at": "near k = (0.46, 0, 0.06)", "sizes_of_the_largest_moments_within_atomic_spheres_μB": {"Fe": 3.55, "Cu": 0.61, "Cl": 0.12}}, "ground_state": {"method": "r²SCAN+U+rVV10", "program": "dft", "energy_above_hull_meV_per_atom": 49, "band_gap_eV": 0.33, "magnetic_order": "ferromagnetic", "kind_of_order_is_decided_in_this_method": false}, "notes_on_the_results": {"notes": ["Both edges belong to the minority spin.", "The remaining notes are on the crystal's structure and ground state.", "The magnetic order is undecided, since the lowest states are too close to rank with confidence.", "The gap depends on the order: in r²SCAN+U+rVV10 and on the same k-points, another state, with opposed spins and no net moment, has a gap that is 0.10 eV wider."]}, "run_times": {"this_property": ["HSE06 single point with band energies, 2 runs (16 atoms, 18 k-points, bands at 6 k-points, spin-polarised): 79 to 89 s each on 16 vCPUs (Intel Xeon).", "PBEsol+U single point, 2 runs (16 atoms, 8 k-points, spin-polarised): 17 to 18 s each on 4 vCPUs (Intel Xeon).", "PBEsol+U search for the lowest filling of the orbitals (16 atoms, 8 k-points, spin-polarised, light settings): 3.8 min on 4 vCPUs (Intel Xeon).", "Together these used 62 vCPU-minutes."]}}